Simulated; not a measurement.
{"formula": "Nb2Mn4Zn3C3", "space_group": "C2/c", "property": "electric field gradients and quadrupole couplings", "method": {"name": "r²SCAN", "program": "dft", "known_error": "In our tests on 74 crystals, none a known magnet or with a U, 83 quadrupole couplings lay typically 10% from the measured ones, but small ones can be far off, and in four salts with nearly degenerate d orbitals Fe's Mössbauer splittings were mostly 1.6 to 3 times too large."}, "notes": ["The gradients are for atoms at rest. Vzz is the tensor's principal value of largest size. A coupling is the size of eQVzz/h, for the isotope's tabulated quadrupole moment Q (Stone, IAEA, INDC(NDS)-0833, 2021). A site's number counts its element's sites in the structure's order.", "The gradients are those of the magnetic state, whose order, uneven filling of the orbitals or slight distortion can give a site a gradient or an asymmetry that the structure's symmetry forbids. Where it makes a site's atoms differ, the largest is given. An NQR line leaves out the hyperfine field of that order, which would split it.", "The remaining notes are on the crystal's structure and ground state.", "r²SCAN can give a metal moments that are too large, or that the real one lacks, and can choose the wrong order."], "caution": "Some of these results are doubtful; see the notes after them.", "values": {"sites": {"Nb": {"Vzz_1e21_V_per_m2": 1.52, "asymmetry": 0.45, "Vzz_axis": "at 49° to its shortest bond (to C)", "isotope": "93Nb", "quadrupole_coupling_size_MHz": 11.8, "highest_NQR_line_MHz": 1.93}, "Mn1": {"Vzz_1e21_V_per_m2": 0.87, "asymmetry": 0.19, "isotope": "55Mn", "quadrupole_coupling_size_MHz": 6.9, "highest_NQR_line_MHz": 2.06}, "Mn2": {"Vzz_1e21_V_per_m2": 0.85, "asymmetry": 0.23, "isotope": "55Mn", "quadrupole_coupling_size_MHz": 6.75, "highest_NQR_line_MHz": 2.0}, "Zn1": {"Vzz_1e21_V_per_m2": -2.73, "asymmetry": 0.82, "isotope": "67Zn", "quadrupole_coupling_size_MHz": 8.06, "highest_NQR_line_MHz": 2.19}, "Zn2": {"Vzz_1e21_V_per_m2": -2.74, "asymmetry": 0.8, "isotope": "67Zn", "quadrupole_coupling_size_MHz": 8.08, "highest_NQR_line_MHz": 2.21}, "C1": {"Vzz_1e21_V_per_m2": -0.62, "asymmetry": 0.93}, "C2": {"Vzz_1e21_V_per_m2": 0.49, "asymmetry": 0.04}}}, "structure": {"cell": {"a": 8.871, "b": 5.103, "c": 13.094, "beta": 102.99}, "sites": [["Nb", "8f", 0.0462, 0.0817, 0.8924], ["Mn", "8f", 0.1104, 0.4127, 0.0803], ["Mn", "8f", 0.2246, 0.4188, 0.4195], ["Zn", "4e", 0, 0.441, 0.25], ["Zn", "8f", 0.2382, 0.1542, 0.2506], ["C", "4c", 0.25, 0.25, 0], ["C", "8f", 0.0828, 0.2481, 0.5002]], "relaxed_in": "r²SCAN", "starting_structure": "a calculated one from the Open Quantum Materials Database"}, "ground_state": {"method": "r²SCAN", "program": "dft", "energy_above_hull_meV_per_atom": 50, "magnetic_order": "antiferromagnetic"}, "notes_on_the_results": {"notes": ["By Löwdin's projections, Nb's d orbitals hold 4.37 electrons, and dxy + dx²−y² − (dxz + dyz)/2 − dz² is +0.01, with z along the axis of Vzz. These counts move charge from anions to cations, so they compare only between sites with like neighbours, and to about 0.03 electron. A positive imbalance makes Vzz more positive, but uneven p orbitals, which aren't counted, often outweigh it.", "At Mn1, Mn2, Zn1, Zn2, C1 and C2, a coarser mesh of k-points may change the gradient by up to a quarter, or by 0.04 × 10²¹ V/m² where it is small.", "Where the asymmetry is near 1, Vzz's sign and axis say little."]}, "run_times": {"this_property": ["r²SCAN single point with electric field gradients, 2 runs (24 atoms, spin-polarised): 5.2 min (300 k-points) and 22 min (735 k-points) on 16 vCPUs (Intel Xeon).", "r²SCAN single point (24 atoms, 300 k-points, spin-polarised): 6.4 min on 16 vCPUs (Intel Xeon).", "Together these used 9.0 vCPU-hours."]}}